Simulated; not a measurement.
{"formula": "CaIn6", "space_group": "P4/nbm", "property": "optical response and colour of a metal", "method": {"name": "r²SCAN", "program": "dft", "known_error": "In our tests on 21 metals, its reflectance near 633 nm missed the measured one by 4 percentage points in the median, but by 19 to 28 in copper, TiN and AuAl₂, and in an earlier test by 38 in VN."}, "notes": ["The spectrum is that of independent particles, without local fields or spin–orbit coupling. The free electrons' damping isn't calculated, but taken as 0.1 eV. The transitions between bands are smeared by 0.1 eV, and their lifetimes, which would smooth peaks and dips, are left out.", "A reflectance is a flat surface's at normal incidence, and the colour is that of its mirror reflection in daylight. They and ε are means over polarisations. The film is free-standing and has that mean ε, and the sunlight is AM1.5G. The sphere is far smaller than the wavelength, and a value for a range is a mean over photon energy.", "The lowest plasmon is taken as the first energy at which ε₁ rises through zero with an ε₂ under 2, or under 5 if that zero is sharp. The strongest peak of energy loss can lie far higher. Over 8 eV ε₁ often grazes zero, so the plasmon can be many eV wide, and another zero could have counted. Its energy hasn't been tested against measurement."], "values": {"unscreened_plasma_energy_of_free_electrons_eV": 4.13, "least_unscreened_plasma_energy_over_polarisations_eV": 3.54, "polarisation_of_plasmon_and_onset": "across c", "lowest_plasmon_eV": 11.12, "interband_onset_eV": null, "reflectance_percent": {"450 nm": 72, "550 nm": 72, "633 nm": 70, "650 nm": 70}, "permittivity_at_633_nm": {"ε1": -11, "ε2": 35}, "interband_ε2": {"0.5 eV": 106, "0.75 eV": 51, "1 eV": 37, "1.25 eV": 47, "1.5 eV": 45, "2 eV": 35, "3 eV": 13, "5 eV": 2.6}, "plasmonic_quality_−ε1/ε2_at_633_nm": 0.31, "colour_CIELAB": {"L*": 88, "a*": -1, "b*": -1, "C*": 1}, "sunlight_absorbed_by_an_opaque_piece_percent": 30, "daylight_through_a_10_nm_film_percent": 12, "width_of_hyperbolic_range_eV": 0.0, "absorption_of_a_small_sphere_in_water_um2_per_um3": {"400 to 700 nm": 9.1, "700 to 1350 nm": 3.0}, "mean_interband_ε2_from_800_to_2500_nm": 52}, "structure": {"origin_choice": 2, "cell": {"a": 6.682, "c": 8.578}, "sites": [["Ca", "2c", 0.75, 0.25, 0], ["In", "4g", 0.25, 0.25, 0.1622], ["In", "8m", 0.078, 0.922, 0.3531]], "relaxed_in": "r²SCAN", "starting_structure": "a calculated one from the Alexandria database"}, "ground_state": {"method": "r²SCAN", "program": "dft", "energy_above_hull_meV_per_atom": 19, "magnetic_order": "none"}, "notes_on_the_results": {"notes": ["The free electrons' plasma energy is 4.13 eV (4.4 across c and 3.5 along c). The plasmon is given for light polarised across c, where the crystal conducts best. With the transitions between bands, the lowest plasmon lies at 11.12 eV, where that polarisation's ε₁ rises through zero and ε₂, with the free electrons' part, is 0.16.", "Up to 8 eV, the mean ε₂ of the transitions between bands has a local peak of 47 at 1.4 eV. For light polarised across c, the ε₂ of the transitions between bands is already over 1 at 0.3 eV, the lowest energy that is looked at, so no onset is given. A clear window, in which it stays under 1 just above the plasmon, is looked for only where the plasmon lies under 5 eV.", "At 633 nm, by axis, ε is −17 + 29i across c and 0.87 + 47i along c. Depending on the polarisation, it reflects 71% across c and 66% along c, a contrast of 5 points.", "The absorption of a small sphere of it in water has no strong, clear peak between 0.5 and 5 eV, but rises to 107 μm² per μm³ by 5 eV. The sphere's plasmon needs ε₁ near −3.5 and a small ε₂.", "From 0.88 eV to 1.97 eV, ε₁ is negative for one polarisation and positive for another. But to count as hyperbolic it has to be larger in size than ε₂ in both, and no such range is 0.05 eV wide. Within that stretch it comes nearest at 1.59 eV, where ε is −20 + 45i across c and 18 + 42i along c."]}, "run_times": {"this_property": ["r²SCAN single point with independent-particle optics (14 atoms, 150 k-points, 75-point k-mesh for the optics, 206 bands, k·p interpolation between the k-points): 2.7 min on 4 vCPUs (AMD EPYC)."]}}